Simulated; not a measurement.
{"material": "Hf0.5Zr0.5O2 with Pr on 18.8% of the cation sites and compensating vacancies on 4.69% of the O sites, stress-free", "series": ["Hf0.5Zr0.5O2 with 6 X on cation sites and 3 anion vacancies, in a cell of 32 formula units, stress-free: the element X changes", "Hf0.5Zr0.5O2 with 2n Pr on cation sites and n anion vacancies, in a cell of 32 formula units, stress-free: the number n changes", "Fluorite oxides with 6 Pr on cation sites and 3 anion vacancies, in a cell of 32 formula units, stress-free: the host changes"], "method": "Plane-wave PAW DFT in our DFT code, with static nuclei, in a neutral periodic cell of 32 formula units, Hf13Zr13Pr6O61. Structures were searched with the learned potential PET-MAD, which also proposed the steps, and relaxed on r²SCAN+rVV10's forces at the k-point (¼, ¼, ¼). Values in r²SCAN, PBEsol and LDA are each relaxed again in that functional, on its own lattice, and HSE06's are single points on the r²SCAN+rVV10 structures. Energies, gaps and charges are taken on four k-points that include Γ, after a search for lower electronic states, which also tries spin in the main method, and in the others if the gap is narrow. A gap is between the last filled and the first empty level there, a defect's included. The smooth cutoff is centred at 570 eV, or 510 eV in HSE06. The cell's edges are free and its angles held, but for the monoclinic phase's own. The polar phase's long axis is a, its polar and spacer layers alternate along b, and its polar axis is c. Space groups are those of the pure oxides. Each phase was tested for a plateau by relaxing its atoms further, towards 0.001 eV/Å, and then its cell if they moved, and any fall of over 0.5 meV per formula unit was kept. The cations are in one fixed quasi-random arrangement. The 4f shell of Pr is held in the core. Coordinations are Hoppe's effective ones, with their weighted bond lengths. PET-MAD tried each compensating vacancy or guest anion on each site in turn, separately in each stress-free phase. With several such vacancies that reaches only a few of their arrangements, so a phase's lowest one may lie several to tens of meV per formula unit under the one that is given. The search for the tetragonal phase leans against forms in which Hf and Zr lose their eighth bond, and of two searches for a sevenfold phase, one that keeps it whole is preferred to one that half collapses. Two cells' levels are lined up by the mean electrostatic potential at their O atoms. There is no vibrational, surface or interface energy.", "known_errors": ["The checks against measurements give mean differences, for r²SCAN+rVV10 unless another method is named. Our marks were set beforehand. A value's is in brackets, and changes between compositions or stresses have to be within 50% of their size, with 80% going the right way.", "The polar phase's lattice constants, against measured ones of HfO2 with Ce, Y or Zr and of ZrO2: 0.6% off on 16 values (mark 1%). This met our marks.", "The HSE06 gap, against a film of Hf0.5Zr0.5O2: 6% too high on 1 value (mark 10%). This met our marks.", "The tetragonal phase's energy over the monoclinic's at 0 K, against the heats of that change in hot HfO2 and ZrO2: 28% too high on 2 values (mark 30%); the change is 98% off. This missed our marks.", "Whether the dopants with which one lab found a high remanent polarisation (Y, La, Sr, Ba, Nd, Sm and Er) favour polar over monoclinic HfO2, at 6.25%, more than those with a low one (Al, Ga, In, Mg, Co and Ni): 42 of 42 pairs go the right way. This met our marks. The order within either group wasn't tested.", "Which way HfO2's phases move with more Y, Sr, Ba, Mg or Ce, against experiment: 5 of 6 go the right way. This met our marks. The wrong one is Mg's.", "Other dopants weren't checked, nor the effects of vacancies or strain.", "VASP's r²SCAN+rVV10 differs by 6% on 23 energies (of 36 meV per formula unit on average).", "In undoped crystals, on 33 energies (of 47 meV per formula unit on average), the differences from the RPA are 6% for r²SCAN+rVV10, 33% for r²SCAN, 13% for PBEsol, 35% for LDA and 50% for HSE06.", "A doped cell's stress-free phases are searched twice, the second time harder. So a lower form may remain.", "Another quasi-random arrangement of the dopants changed 84 energies between phases by 24% on average, and 28 meV per formula unit at most."], "doubts": ["Some of these results are doubtful; see the notes after them."], "energy_over_the_polar_phase_meV_per_formula_unit": {"monoclinic (P2₁/c)": {"r²SCAN+rVV10": 43.1, "r²SCAN": 25.2, "HSE06": 14.5, "methods_agree_on_the_sign": "yes among these, but the polar phase isn't kept in PBEsol and LDA"}, "tetragonal (P4₂/nmc)": {"r²SCAN+rVV10": -54.6, "r²SCAN": -50.2, "HSE06": -49.0, "methods_agree_on_the_sign": "yes among these, but the polar phase isn't kept in PBEsol and LDA"}}, "lowest_of_these": {"r²SCAN+rVV10": "tetragonal", "r²SCAN": "tetragonal", "HSE06": "tetragonal"}, "r²SCAN+rVV10_over_the_polar_phase_in_two_other_quasi_random_arrangements_searched_once_meV_per_formula_unit": [{"antipolar": -3.8, "tetragonal": -96.9}, {"antipolar": -31.7, "tetragonal": -111.1}], "changes": {"from": "Hf0.5Zr0.5O2, stress-free", "the monoclinic (P2₁/c) phase's energy over the polar phase's, in meV per formula unit": {"r²SCAN+rVV10": 82.0, "r²SCAN": 80.9, "HSE06": 80.1, "methods_agree_on_the_sign": "yes among these, but the polar phase isn't kept in PBEsol and LDA"}, "the tetragonal (P4₂/nmc) phase's energy over the polar phase's, in meV per formula unit": {"r²SCAN+rVV10": -108.5, "r²SCAN": -106.6, "HSE06": -103.2, "methods_agree_on_the_sign": "yes among these, but the polar phase isn't kept in PBEsol and LDA"}, "the polar phase's gap, in eV": {"r²SCAN+rVV10": -0.54, "r²SCAN": -0.5, "HSE06": -0.55, "methods_agree_on_the_sign": "yes among these, but the polar phase isn't kept in PBEsol and LDA"}, "the polar phase's last filled and first empty levels, in eV": {"HSE06": [0.04, -0.51]}}, "phases": {"polar orthorhombic (Pca2₁)": {"search": "PET-MAD relaxed 515 starts, of which 136 kept this phase, and r²SCAN+rVV10 refined 5.", "r²SCAN+rVV10": {"a_b_c_A": [5.262, 5.155, 5.183], "volume_per_cation_site_A3": 35.14, "by_element": {"Pr": {"coordination": 7.3, "bond_A": 2.401, "bader_charge_e": 2.22}, "Hf": {"coordination": 6.5, "bond_A": 2.129, "bader_charge_e": 2.72}, "Zr": {"coordination": 6.4, "bond_A": 2.141, "bader_charge_e": 2.68}, "O": {"coordination": 3.3, "bond_A": 2.16, "bader_charge_e": -1.37}}, "mean_anion_shifts_from_fluorite_A": {"tetragonal_along_a": 0.236, "polar_along_c": 0.164, "antipolar_along_c": 0.176}, "rms_shift_from_the_pure_phase_A": 0.36}, "r²SCAN": {"a_b_c_A": [5.281, 5.167, 5.196]}, "gap_eV": {"r²SCAN+rVV10": 4.04, "r²SCAN": 4.08, "HSE06": 5.17}, "lowest_sites_found": [{"what": "anion vacancy", "bonded_sites": ["Hf", "Hf", "Zr"], "nearest_dopant_A": 3.5, "nearest_vacancy_A": 3.0}, {"what": "anion vacancy", "bonded_sites": ["Hf", "Pr", "Zr"], "nearest_dopant_A": 2.1, "nearest_vacancy_A": 3.0}, {"what": "anion vacancy", "bonded_sites": ["Hf", "Pr", "Zr"], "nearest_dopant_A": 2.1, "nearest_vacancy_A": 5.2}]}, "monoclinic (P2₁/c)": {"search": "PET-MAD relaxed 355 starts, of which 185 kept this phase, and r²SCAN+rVV10 refined 18.", "r²SCAN+rVV10": {"a_b_c_A": [5.368, 5.222, 5.256], "angles_deg": [90.0, 90.0, 97.9], "volume_per_cation_site_A3": 36.49, "by_element": {"Pr": {"coordination": 6.8, "bond_A": 2.387, "bader_charge_e": 2.22}, "Hf": {"coordination": 6.4, "bond_A": 2.123, "bader_charge_e": 2.71}, "Zr": {"coordination": 6.2, "bond_A": 2.127, "bader_charge_e": 2.66}, "O": {"coordination": 3.2, "bond_A": 2.149, "bader_charge_e": -1.36}}}, "r²SCAN": {"a_b_c_A": [5.396, 5.242, 5.27], "angles_deg": [90.0, 90.0, 98.1]}, "PBEsol": {"a_b_c_A": [5.364, 5.219, 5.254], "angles_deg": [90.0, 90.0, 98.3]}, "LDA": {"a_b_c_A": [5.307, 5.174, 5.21], "angles_deg": [90.0, 90.0, 98.1]}, "gap_eV": {"r²SCAN+rVV10": 4.08, "r²SCAN": 4.14, "PBEsol": 3.64, "LDA": 3.58, "HSE06": 5.19}, "last_filled_and_first_empty_levels'_shifts_from_the_polar_phase_eV": {"HSE06": [0.02, 0.04]}, "lowest_sites_found": [{"what": "anion vacancy", "bonded_sites": ["Hf", "Pr", "Zr"], "nearest_dopant_A": 2.1, "nearest_vacancy_A": 5.4}, {"what": "anion vacancy", "bonded_sites": ["Zr", "Zr", "Zr"], "nearest_dopant_A": 3.8, "nearest_vacancy_A": 4.0}, {"what": "anion vacancy", "bonded_sites": ["Hf", "Hf", "Zr"], "nearest_dopant_A": 3.6, "nearest_vacancy_A": 4.0}]}, "antipolar orthorhombic (Pbca)": {"search": "PET-MAD relaxed 483 starts, of which 165 kept this phase, and r²SCAN+rVV10 refined 2.", "not_found": "In r²SCAN+rVV10 it distorted past our own limits for counting it as that phase. It ended 0.39 Å rms from the pure antipolar phase, with 9 atoms over 0.7 Å from its sites, and 41% of the way to the cubic phase. That end lies at -23.4 meV per formula unit from the polar phase."}, "tetragonal (P4₂/nmc)": {"search": "PET-MAD relaxed 467 starts, of which 188 kept this phase, and r²SCAN+rVV10 refined 12.", "r²SCAN+rVV10": {"a_b_c_A": [5.2, 5.169, 5.178], "volume_per_cation_site_A3": 34.79, "by_element": {"Pr": {"coordination": 7.4, "bond_A": 2.418, "bader_charge_e": 2.23}, "Hf": {"coordination": 6.6, "bond_A": 2.129, "bader_charge_e": 2.72}, "Zr": {"coordination": 6.5, "bond_A": 2.153, "bader_charge_e": 2.68}, "O": {"coordination": 3.3, "bond_A": 2.167, "bader_charge_e": -1.37}}, "rms_shift_from_the_pure_phase_A": 0.39, "share_of_Hf_and_Zr_with_eight_bonds_of_those_that_vacancies_allow": 0.37}, "r²SCAN": {"a_b_c_A": [5.216, 5.182, 5.193]}, "PBEsol": {"a_b_c_A": [5.184, 5.158, 5.167]}, "LDA": {"a_b_c_A": [5.127, 5.123, 5.12]}, "gap_eV": {"r²SCAN+rVV10": 4.15, "r²SCAN": 4.19, "PBEsol": 3.66, "LDA": 3.55, "HSE06": 5.3}, "last_filled_and_first_empty_levels'_shifts_from_the_polar_phase_eV": {"HSE06": [0.12, 0.26]}, "note": "It's nearer to the cubic phase than to the tetragonal one, and that shift is from the cubic one.", "lowest_sites_found": [{"what": "anion vacancy", "bonded_sites": ["Pr", "Zr", "Zr", "Zr"], "nearest_dopant_A": 2.2, "nearest_vacancy_A": 3.7}, {"what": "anion vacancy", "bonded_sites": ["Hf", "Hf", "Zr", "Zr"], "nearest_dopant_A": 4.3, "nearest_vacancy_A": 5.8}, {"what": "anion vacancy", "bonded_sites": ["Hf", "Hf", "Pr", "Zr"], "nearest_dopant_A": 2.2, "nearest_vacancy_A": 3.7}]}, "non-polar orthorhombic (Pbcn)": {"search": "PET-MAD relaxed 507 starts, of which 0 kept this phase, and r²SCAN+rVV10 refined 2.", "not_found": "In r²SCAN+rVV10 it relaxed to a structure nearer to the tetragonal phase. It ended 0.35 Å rms from the pure tetragonal phase, with 4 atoms over 0.7 Å from its sites, and 20% of the way to the antipolar phase. That end lies at +2.0 meV per formula unit from the polar phase."}}, "r²SCAN+rVV10_structure_of_the_polar_phase": {"cell_A": [[10.523, 0.0, 0.0], [0.0, 10.31, 0.0], [0.0, 0.0, 10.365]], "fractional_positions": {"Pr": "0.0046 0.0262 0.0138; 0.2379 0.4991 0.2489; 0.5052 0.2442 0.2444; 0.4985 0.4942 0.5148; 0.4965 0.7463 0.7611; 0.7490 0.4981 0.2557", "Hf": "0.0150 0.0056 0.4890; 0.9844 0.2393 0.7305; 0.0120 0.5126 0.4974; 0.9909 0.7479 0.2473; 0.2645 0.2392 0.4908; 0.2651 0.7473 0.5024; 0.4813 0.2385 0.7433; 0.4861 0.5031 0.0076; 0.4853 0.7385 0.2581; 0.7342 0.0124 0.7368; 0.7511 0.2420 0.9920; 0.7627 0.2366 0.4898; 0.7393 0.7380 0.0151", "Zr": "0.0055 0.2582 0.2687; 0.0070 0.5277 0.9930; 0.9938 0.7415 0.7331; 0.2443 0.0087 0.2500; 0.2285 0.0124 0.7441; 0.2691 0.2454 0.9858; 0.2364 0.5063 0.7531; 0.2626 0.7528 0.0039; 0.5245 0.0053 0.0061; 0.5094 0.0068 0.4994; 0.7444 0.9837 0.2693; 0.7510 0.5058 0.7520; 0.7600 0.7363 0.5029", "O": "0.1512 0.1631 0.1339; 0.1204 0.1345 0.3757; 0.1253 0.1476 0.6186; 0.1137 0.1636 0.8655; 0.0288 0.4240 0.1655; 0.1327 0.3780 0.4168; 0.0735 0.4083 0.6764; 0.1607 0.4108 0.9324; 0.1200 0.6615 0.1128; 0.1098 0.6482 0.3775; 0.1269 0.6432 0.6168; 0.1133 0.6440 0.8623; 0.0793 0.9150 0.1919; 0.1754 0.9061 0.4299; 0.0612 0.9133 0.6666; 0.1650 0.9020 0.9103; 0.3879 0.0987 0.1120; 0.3675 0.1058 0.3757; 0.3785 0.1158 0.6171; 0.3627 0.1125 0.8635; 0.3646 0.3690 0.1150; 0.3754 0.3581 0.3834; 0.3334 0.3551 0.6434; 0.4114 0.3601 0.8831; 0.3862 0.6222 0.1273; 0.3627 0.6266 0.3806; 0.3615 0.6155 0.6388; 0.3538 0.6091 0.8914; 0.3219 0.8444 0.1818; 0.4271 0.8495 0.4243; 0.3138 0.8609 0.6658; 0.4256 0.8527 0.9450; 0.6662 0.1110 0.1197; 0.6284 0.1138 0.3797; 0.6340 0.1567 0.6237; 0.6096 0.1476 0.8774; 0.6320 0.3744 0.0794; 0.6433 0.3616 0.3992; 0.5952 0.3978 0.7119; 0.6171 0.6366 0.1289; 0.6216 0.6412 0.3777; 0.6501 0.6354 0.6315; 0.6280 0.5966 0.8924; 0.5872 0.8876 0.1679; 0.6700 0.8884 0.4224; 0.5741 0.9283 0.6674; 0.6859 0.8949 0.9034; 0.8921 0.2049 0.1157; 0.8748 0.1186 0.3612; 0.8808 0.1048 0.6111; 0.8568 0.1272 0.8588; 0.8935 0.3670 0.3970; 0.8323 0.3469 0.6470; 0.8590 0.4009 0.9079; 0.8771 0.6309 0.1222; 0.8766 0.6248 0.3859; 0.8890 0.6044 0.6312; 0.8702 0.6705 0.8794; 0.8437 0.8734 0.1303; 0.9093 0.8680 0.3936; 0.8235 0.8499 0.6667"}}, "notes_on_the_results": {"doubts": ["The cell that is listed as the polar phase is strongly distorted, and lies 44% of the way to the tetragonal phase. The other energies count from it.", "In PBEsol, the polar phase distorted past our own limits for counting it as that phase, or changed its variant. It ended 0.36 Å rms from the pure polar phase, with 6 atoms over 0.7 Å from its sites, and 45% of the way to the tetragonal phase.", "In LDA, the polar phase relaxed to a structure nearer to the tetragonal phase. It ended 0.32 Å rms from the pure tetragonal phase, with 3 atoms over 0.7 Å from its sites, and 22% of the way to the polar phase.", "The cell that is listed as the monoclinic phase is strongly distorted, and lies 25% of the way to the tetragonal phase.", "The cell that is listed as tetragonal is so only on average. It has distorted with the cell's own period, and only 37% of the Hf and Zr that could have eight bonds keep them. An undistorted tetragonal phase would lie higher."]}, "run_times": ["one phase's search with PET-MAD, and its r²SCAN+rVV10 relaxations in our DFT code, 20 runs (93 atoms): 1,142 to 9,638 s each on 8 vCPUs (AMD EPYC, AMD EPYC 9755, Intel Xeon).", "tighter r²SCAN+rVV10 relaxations of the phases in our DFT code, 11 runs (93 atoms): 70 to 119 s each on 8 vCPUs (AMD EPYC 9755).", "r²SCAN+rVV10 single points in our DFT code, with a search for lower electronic states and Bader charges (93 atoms): 1,319 s on 8 vCPUs (AMD EPYC 9755).", "the phases, bands and saddle relaxed again in r²SCAN, in our DFT code, with steps from PET-MAD (93 atoms): 286 s on 8 vCPUs (Intel Xeon).", "tighter r²SCAN relaxations of the phases in our DFT code (93 atoms): 243 s on 8 vCPUs (AMD EPYC 9755).", "r²SCAN single points in our DFT code, with a search for lower electronic states (93 atoms): 282 s on 8 vCPUs (AMD EPYC 9755).", "the phases, bands and saddle relaxed again in PBEsol, in our DFT code, with steps from PET-MAD (93 atoms): 240 s on 8 vCPUs (Intel Xeon).", "tighter PBEsol relaxations of the phases in our DFT code (93 atoms): 255 s on 8 vCPUs (AMD EPYC 9755).", "PBEsol single points in our DFT code, with a search for lower electronic states (93 atoms): 147 s on 8 vCPUs (AMD EPYC 9755).", "the phases, bands and saddle relaxed again in LDA, in our DFT code, with steps from PET-MAD (93 atoms): 428 s on 8 vCPUs (Intel Xeon).", "tighter LDA relaxations of the phases in our DFT code (93 atoms): 111 s on 8 vCPUs (AMD EPYC 9755).", "LDA single points in our DFT code, with a search for lower electronic states (93 atoms): 128 s on 8 vCPUs (AMD EPYC 9755).", "HSE06 single points in our DFT code, with a search for lower electronic states (93 atoms): 38 s on one H100.", "r²SCAN+rVV10 single points in our DFT code, with a search for lower electronic states, 2 runs (93 atoms): 304 to 341 s each on 8 vCPUs (AMD EPYC 9755)."]}